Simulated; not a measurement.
{"material": "amorphous SiO₂/largely crystalline HfO₂ with an oxide layer of 50% Be and 50% Tm", "family": "dipole layers between amorphous silica and largely crystalline hafnia", "design": {"dopant": "Be", "codopant": "Tm", "share": 50}, "added_cations_1e14_per_cm2": {"Be": 3.63, "Tm": 3.63}, "method": "Learned potentials made this structure. NEP89 quenched the two films, and PET-MAD relaxed them, and then, with every mass set to 25 u, melted the middle of the stack at 5000 K, held it at 3200 K for 4.5 ps, cooled it to 1400 K in 9 ps and then to 100 K, and relaxed it. r²SCAN in our DFT code at 500 eV (PAW, Γ point, dipole correction) then relaxed it for up to 12 steps, towards 0.12 eV/Å. Atoms tagged 0 stayed where the potentials put them, and those tagged 2 moved as one body. The undoped stacks' and crystalline oxides' values were calculated beforehand in our DFT code, with the same PAW files. A threshold shift is the vacuum step of a blank, which is the same stack with a layer of HfO₂, less this stack's. The learned potential is poor for open 4f shells, so it melted Lu in place of Tm, and only the DFT relaxation tells the two apart. There Tm is trivalent, with its 4f electrons held in the core, so their levels are left out of the gap.", "check_against_measurements": "This method missed its check: for six elements, differences between mean shifts were 0.32 V off, where 0.25 was allowed and predicting no change gives 0.44. That supports a large change's direction, and not its size. The other quantities are unchecked. No measured shift was compared for Be. No measured shift was compared for Tm.", "limits": "There is no silicon channel, gate metal or fixed charge, and the layer was put at the interface by hand. The potentials have no explicit long-range electrostatics. PET-MAD's energies favour large dipoles more than r²SCAN's do, so it probably exaggerates differences between layers. The slab's free faces can set its gap. The melt's height is fixed by an assumed volume for each oxide, which the added thickness mostly repeats.", "note": "This is one small glass. Its step scatters from glass to glass by 0.6 to 1.2 V, depending on the layer, so only the mean of many is a prediction. A state's shares are as our DFT code divides it among the atoms, and another division would give other shares.", "caution": "Some of these results are doubtful; see the notes after them.", "zero_of_the_shifts": "The blank only adds HfO₂ to HfO₂, which should shift nothing, yet its vacuum step lies 0.26 ± 0.05 V from that of the stack with no layer, for an unknown cause. So the zero of these shifts is unsure by about that much, and those from the blank were mostly more negative than the measured ones. This layer's mean shift is negative from the blank and positive from the stack with no layer, so the calculation doesn't show which way it moves a threshold.", "threshold_shift_of_all_cells_V": {"mean": -0.06, "standard_error": 0.083, "cells": 127, "mean_from_the_stack_with_no_layer": 0.203}, "r2SCAN": {"vacuum_step_hafnia_less_silica_eV": -0.101, "slab_gap_eV": 4.09, "highest_filled_state_shares": {"Si": 0.0, "O": 0.94, "Hf": 0.02, "Be": 0.02, "Tm": 0.02}, "lowest_empty_state_shares": {"Si": 0.27, "O": 0.68, "Hf": 0.01, "Be": 0.02, "Tm": 0.02}, "threshold_shift_V": -1.982, "largest_force_left_eV_per_angstrom": 0.113, "dopants": {"Be": {"effective_coordination_number": 3.07, "oxygen_bond_angstrom": 1.577, "share_of_its_oxygens_on_Si": 0.75, "share_of_its_oxygens_on_Hf": 0.25}, "Tm": {"effective_coordination_number": 4.61, "oxygen_bond_angstrom": 2.183, "share_of_its_oxygens_on_Si": 0.5, "share_of_its_oxygens_on_Hf": 0.5}}, "Si_O_Si_bridges": 40, "oxygens_on_one_Si": 15, "O_O_bonds": 0}, "structure_from_the_learned_potentials": {"cell_angstrom": [10.5, 10.5, 28.0], "elements": "Si Si Si O O Si O Si O O O O O Si O Si O Si O O O Si O O Si O O O O O Si Si Si O Si Si O Si O O O O Si O Si O O O O O Si Si O O O Si Si O O O Si O O Si O O O O O O O O Hf O O O Hf O O O O O O O O O O O Hf Hf O O O O Hf O Hf Hf Hf Hf Hf O O O O Hf O Hf O Hf Hf O O O O Hf O O Hf O Hf Hf Hf O O Hf Hf O Hf Hf O O O O Hf O O O O O O O O O O Be Tm Be O Tm O O O Be O Tm O O O Tm O Be", "tags": "100000100111101010100010000011111100110000011010001111111110111101101000122212212212222111111221112121211212122211211122211221112212212111221221111111111111111111", "positions_angstrom": [[4.49, 6.555, 11.714], [4.351, 6.326, 8.651], [2.448, 8.462, 7.803], [2.838, 4.144, 5.962], [7.627, 9.33, 5.105], [5.653, 1.527, 7.552], [5.082, 0.823, 8.87], [7.677, 0.293, 5.799], [6.146, 0.677, 6.233], [8.854, 5.25, 12.034], [8.734, 0.876, 13.641], [3.939, 6.271, 10.199], [4.897, 9.925, 13.223], [7.079, 5.138, 5.905], [8.637, 9.622, 11.739], [1.261, 4.443, 6.212], [9.707, 6.34, 14.053], [0.442, 7.311, 6.153], [4.302, 9.525, 10.646], [1.574, 8.473, 6.419], [0.241, 3.421, 5.411], [9.214, 2.897, 5.728], [9.573, 4.062, 9.729], [8.537, 1.519, 5.068], [8.112, 7.9, 5.735], [5.745, 7.101, 8.493], [7.882, 7.853, 7.356], [10.353, 6.924, 7.604], [1.707, 3.91, 10.357], [0.379, 0.22, 10.965], [0.062, 7.635, 9.061], [9.464, 10.182, 10.455], [9.101, 5.431, 10.452], [4.179, 5.236, 12.626], [7.291, 6.694, 8.345], [4.309, 4.074, 6.641], [10.099, 9.05, 13.988], [8.748, 9.82, 13.393], [3.362, 9.729, 8.15], [4.557, 2.524, 6.953], [8.149, 4.062, 5.343], [8.451, 0.153, 7.217], [8.473, 1.536, 8.085], [9.562, 8.778, 9.557], [3.835, 0.034, 9.492], [7.405, 5.312, 7.497], [1.51, 8.293, 9.12], [3.285, 7.091, 7.717], [7.002, 2.208, 8.155], [9.685, 7.836, 5.3], [3.841, 9.339, 12.218], [10.009, 4.905, 13.33], [8.018, 6.383, 9.759], [9.69, 3.546, 14.149], [0.98, 4.728, 12.759], [1.781, 0.816, 11.513], [4.708, 5.039, 14.16], [8.89, 0.923, 9.552], [6.105, 5.822, 14.387], [4.376, 4.826, 8.076], [5.885, 2.684, 15.436], [5.662, 3.439, 16.932], [3.553, 5.463, 15.241], [0.64, 4.44, 9.374], [0.984, 4.418, 7.832], [2.714, 0.999, 10.164], [4.883, 3.441, 14.41], [9.368, 2.627, 7.325], [7.519, 8.885, 14.027], [7.318, 6.586, 5.17], [1.026, 5.926, 5.575], [5.529, 4.662, 5.715], [1.322, 9.9, 18.834], [3.772, 6.433, 21.109], [6.259, 1.187, 22.868], [3.772, 9.933, 21.111], [6.638, 2.908, 18.764], [6.301, 6.434, 20.911], [1.054, 6.429, 20.932], [7.999, 6.405, 17.254], [6.258, 4.685, 22.866], [3.459, 1.179, 22.929], [2.434, 8.185, 19.136], [8.699, 8.181, 22.932], [1.013, 4.68, 22.888], [6.259, 8.19, 22.861], [9.028, 2.926, 21.117], [5.302, 1.189, 15.723], [6.531, 9.965, 18.791], [3.95, 8.138, 17.637], [5.178, 9.801, 17.29], [0.404, 3.531, 17.089], [8.337, 2.896, 17.428], [6.301, 9.94, 20.907], [2.31, 6.43, 22.512], [7.974, 9.847, 17.154], [1.337, 6.466, 18.818], [9.227, 4.738, 17.692], [10.146, 1.178, 21.412], [9.186, 1.025, 17.453], [7.552, 9.931, 22.496], [5.186, 8.196, 19.305], [1.055, 9.931, 20.931], [7.728, 4.677, 19.106], [5.168, 4.613, 19.203], [2.31, 2.929, 22.511], [10.445, 4.676, 19.311], [10.143, 4.678, 21.414], [7.676, 8.186, 19.093], [7.551, 6.431, 22.499], [2.31, 9.93, 22.512], [9.028, 9.929, 21.115], [10.381, 8.183, 19.321], [2.616, 9.76, 17.201], [6.303, 2.929, 20.909], [1.458, 3.017, 18.753], [2.408, 1.177, 18.826], [7.678, 1.117, 19.003], [7.551, 2.928, 22.498], [3.459, 8.18, 22.928], [4.89, 4.683, 21.392], [3.956, 4.833, 17.453], [6.586, 6.394, 18.826], [1.056, 2.925, 20.93], [3.774, 2.932, 21.113], [9.12, 8.101, 17.711], [3.722, 1.034, 17.159], [2.51, 4.74, 18.981], [4.889, 8.184, 21.39], [4.891, 1.183, 21.392], [2.676, 6.528, 17.217], [1.014, 8.182, 22.889], [8.697, 4.678, 22.93], [4.085, 8.147, 15.561], [10.144, 8.181, 21.414], [10.448, 6.485, 17.367], [10.412, 1.176, 19.08], [0.034, 9.624, 17.235], [1.015, 1.182, 22.889], [8.701, 1.177, 22.93], [10.308, 1.24, 15.755], [9.029, 6.43, 21.12], [3.458, 4.682, 22.927], [5.155, 1.294, 19.024], [7.368, 2.676, 14.936], [8.651, 2.259, 14.281], [5.642, 9.567, 15.066], [0.194, 7.57, 14.272], [1.621, 2.163, 12.386], [1.186, 2.714, 15.243], [0.08, 6.203, 10.005], [2.51, 1.086, 15.46], [5.225, 6.467, 17.392], [1.566, 3.611, 11.87], [1.542, 7.708, 14.937], [7.427, 6.851, 13.277], [3.578, 7.744, 12.357], [2.967, 3.017, 17.141], [6.054, 6.912, 11.75], [1.232, 9.874, 15.382], [2.41, 10.128, 12.439], [2.905, 7.019, 15.399]]}, "structure_after_r2SCAN": {"cell_angstrom": [10.5, 10.5, 28.0], "elements": "Si Si Si O O Si O Si O O O O O Si O Si O Si O O O Si O O Si O O O O O Si Si Si O Si Si O Si O O O O Si O Si O O O O O Si Si O O O Si Si O O O Si O O Si O O O O O O O O Hf O O O Hf O O O O O O O O O O O Hf Hf O O O O Hf O Hf Hf Hf Hf Hf O O O O Hf O Hf O Hf Hf O O O O Hf O O Hf O Hf Hf Hf O O Hf Hf O Hf Hf O O O O Hf O O O O O O O O O O Be Tm Be O Tm O O O Be O Tm O O O Tm O Be", "tags": "100000100111101010100010000011111100110000011010001111111110111101101000122212212212222111111221112121211212122211211122211221112212212111221221111111111111111111", "positions_angstrom": [[4.462, 6.602, 11.676], [4.351, 6.326, 8.651], [2.448, 8.462, 7.803], [2.838, 4.144, 5.962], [7.627, 9.33, 5.105], [5.653, 1.527, 7.552], [5.082, 0.824, 8.863], [7.677, 0.293, 5.799], [6.146, 0.677, 6.233], [8.847, 5.28, 11.997], [8.582, 0.918, 13.642], [3.884, 6.326, 10.173], [4.927, 10.031, 13.162], [7.079, 5.138, 5.905], [8.586, 9.68, 11.704], [1.261, 4.443, 6.212], [9.688, 6.403, 13.994], [0.442, 7.311, 6.153], [4.297, 9.543, 10.629], [1.574, 8.473, 6.419], [0.241, 3.421, 5.411], [9.214, 2.897, 5.728], [9.586, 4.067, 9.72], [8.537, 1.519, 5.068], [8.112, 7.9, 5.735], [5.745, 7.101, 8.493], [7.882, 7.853, 7.356], [10.353, 6.924, 7.604], [1.736, 3.954, 10.34], [0.374, 0.225, 10.969], [0.06, 7.645, 9.06], [9.459, 10.199, 10.45], [9.101, 5.438, 10.428], [4.092, 5.273, 12.535], [7.291, 6.694, 8.345], [4.309, 4.074, 6.641], [10.028, 9.131, 13.923], [8.664, 9.871, 13.358], [3.362, 9.729, 8.15], [4.557, 2.524, 6.953], [8.149, 4.062, 5.343], [8.451, 0.153, 7.217], [8.473, 1.536, 8.085], [9.565, 8.79, 9.555], [3.827, 0.046, 9.483], [7.405, 5.312, 7.497], [1.51, 8.294, 9.116], [3.285, 7.091, 7.717], [7.002, 2.208, 8.155], [9.685, 7.836, 5.3], [3.855, 9.397, 12.21], [10.0, 4.967, 13.281], [8.036, 6.4, 9.742], [9.641, 3.605, 14.052], [0.982, 4.773, 12.74], [1.776, 0.847, 11.49], [4.594, 5.1, 14.077], [8.902, 0.944, 9.542], [6.004, 5.847, 14.322], [4.376, 4.826, 8.076], [5.813, 2.824, 15.317], [5.583, 3.604, 16.791], [3.442, 5.571, 15.128], [0.651, 4.468, 9.375], [0.984, 4.418, 7.832], [2.697, 1.012, 10.128], [4.735, 3.5, 14.303], [9.368, 2.627, 7.325], [7.465, 8.902, 13.97], [7.318, 6.586, 5.17], [1.026, 5.926, 5.575], [5.529, 4.662, 5.715], [1.219, 10.059, 18.688], [3.682, 6.604, 20.954], [6.169, 1.358, 22.713], [3.682, 10.104, 20.956], [6.568, 3.066, 18.619], [6.212, 6.605, 20.756], [0.965, 6.6, 20.777], [7.894, 6.574, 17.083], [6.168, 4.856, 22.71], [3.37, 1.35, 22.774], [2.335, 8.343, 19.003], [8.609, 8.352, 22.776], [0.924, 4.851, 22.733], [6.169, 8.361, 22.706], [8.939, 3.097, 20.962], [5.29, 1.324, 15.647], [6.451, 10.128, 18.65], [3.845, 8.286, 17.525], [5.06, 9.953, 17.193], [0.323, 3.723, 16.949], [8.254, 3.046, 17.262], [6.211, 10.111, 20.752], [2.221, 6.602, 22.357], [7.846, 10.006, 16.955], [1.234, 6.623, 18.67], [9.132, 4.896, 17.536], [10.056, 1.349, 21.256], [9.106, 1.171, 17.281], [7.462, 10.102, 22.341], [5.106, 8.35, 19.159], [0.966, 10.102, 20.776], [7.644, 4.842, 18.943], [5.087, 4.77, 19.054], [2.221, 3.1, 22.356], [10.35, 4.842, 19.156], [10.054, 4.849, 21.259], [7.596, 8.357, 18.932], [7.462, 6.602, 22.343], [2.221, 10.102, 22.357], [8.938, 10.1, 20.96], [10.286, 8.35, 19.16], [2.519, 9.915, 17.07], [6.214, 3.1, 20.754], [1.357, 3.178, 18.614], [2.32, 1.335, 18.685], [7.607, 1.268, 18.842], [7.462, 3.099, 22.342], [3.369, 8.352, 22.773], [4.8, 4.854, 21.237], [3.859, 4.979, 17.343], [6.498, 6.559, 18.672], [0.966, 3.096, 20.774], [3.684, 3.103, 20.958], [9.024, 8.264, 17.549], [3.64, 1.178, 17.043], [2.419, 4.898, 18.853], [4.799, 8.355, 21.235], [4.802, 1.354, 21.236], [2.581, 6.676, 17.084], [0.925, 8.353, 22.734], [8.608, 4.849, 22.774], [4.016, 8.291, 15.446], [10.055, 8.352, 21.259], [10.348, 6.647, 17.216], [10.323, 1.349, 18.913], [-0.07, 9.783, 17.086], [0.926, 1.353, 22.734], [8.612, 1.348, 22.775], [10.291, 1.406, 15.635], [8.939, 6.601, 20.964], [3.368, 4.853, 22.772], [5.078, 1.47, 18.875], [7.275, 2.873, 14.751], [8.578, 2.356, 14.203], [5.647, 9.696, 15.038], [0.134, 7.668, 14.216], [1.606, 2.206, 12.333], [1.204, 2.888, 15.152], [0.087, 6.204, 9.987], [2.499, 1.224, 15.311], [5.124, 6.62, 17.26], [1.59, 3.666, 11.85], [1.493, 7.824, 14.82], [7.38, 6.852, 13.254], [3.599, 7.804, 12.356], [2.864, 3.168, 16.994], [6.036, 6.906, 11.68], [1.2, 10.015, 15.248], [2.412, 10.172, 12.425], [2.844, 7.15, 15.294]]}, "notes_on_the_results": {"known_limit": "Where our DFT code holds a lanthanide's 4f shell in the core, it uses pslibrary's PAW files with an added f projector. That projector was set by agreement with VASP, so a repeat in VASP isn't wholly independent. "}, "run_times": ["melt and quench of 2 cells with the learned potential PET-MAD, 64 runs (162 atoms): 2,083 to 5,245 s each on 4 vCPUs (AMD EPYC, Intel Xeon).", "r²SCAN relaxation in our DFT code, 128 runs (162 atoms): 116 to 1,040 s each on 16 vCPUs (AMD EPYC, Intel Xeon).", "HSE06 single point in our DFT code, 4 runs (162 atoms): 441 to 1,067 s each on 16 vCPUs (AMD EPYC, Intel Xeon)."]}